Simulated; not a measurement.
{"formula": "K2C2O4·H2O", "space_group": "C2/c", "property": "infrared spectrum", "method": {"name": "r²SCAN, from the harmonic vibrations at Γ and the Born charges", "program": "dft", "known_error": "In our tests of r²SCAN on 200 measured infrared and Raman lines of 41 crystals, half of the frequencies were within 1.6% and nine in ten within 7%, soft ones worst, but no intensity was compared with a measurement."}, "notes": ["By symmetry, the optical modes are 16Ag + 17Bg, seen in Raman spectra alone; and 15Au + 15Bu, seen in infrared spectra alone.", "Only a few kinds of bond are examined in naming a mode's motion, so it may also stretch others.", "The lines are at their harmonic, transverse frequencies. Stability away from Γ wasn't calculated. Intensities are areas, averaged over directions and for a mole of the formula as it's written. A relative one has the largest as 100, and is null where symmetry forbids the line. Brackets give the direction of the field that is absorbed. Only the main shares of the kinetic energy are given.", "Harmonic stretches of bonds to H lie several per cent above the real ones.", "The remaining notes are on the crystal's structure and ground state.", "The gap in r²SCAN is typically 20 to 30% too narrow, by our tests."], "structure": {"cell": {"a": 8.907, "b": 6.318, "c": 10.511, "beta": 109.75}, "sites": [["K", "8f", 0.1365, 0.1603, 0.1346], ["H", "8f", 0.0354, 0.4168, 0.691], ["C", "8f", 0.2302, 0.3244, 0.5523], ["O", "4e", 0, 0.4891, 0.25], ["O", "8f", 0.1167, 0.2665, 0.5904], ["O", "8f", 0.1857, 0.0139, 0.4084]], "relaxed_in": "r²SCAN", "starting_structure": "a calculated one from the Materials Project"}, "values": {"infrared_active_lines": 30, "strongest_line_cm-1": 3346, "its_intensity_km_per_mol": 2693, "total_intensity_km_per_mol": 7073, "highest_polar_longitudinal_frequency_cm-1": 3407, "lines": [{"frequency_cm-1": 61, "symmetry": "Bu (⊥ b)", "relative_intensity": 0, "raman_active": false, "kinetic_energy": "O 47%, K 37%"}, {"frequency_cm-1": 63, "symmetry": "Au (∥ b)", "relative_intensity": 0, "raman_active": false, "kinetic_energy": "K 43%, O 42%", "motion": "shifts C₂O₄ groups"}, {"frequency_cm-1": 86, "symmetry": "Ag", "relative_intensity": null, "raman_active": true, "kinetic_energy": "K 61%, O 34%"}, {"frequency_cm-1": 86, "symmetry": "Bg", "relative_intensity": null, "raman_active": true, "kinetic_energy": "O 90%", "motion": "shifts H₂O groups"}, {"frequency_cm-1": 94, "symmetry": "Bu (⊥ b)", "relative_intensity": 1, "raman_active": false, "kinetic_energy": "O 83%", "motion": "shifts H₂O groups"}, {"frequency_cm-1": 103, "symmetry": "Bg", "relative_intensity": null, "raman_active": true, "kinetic_energy": "K 87%"}, {"frequency_cm-1": 110, "symmetry": "Ag", "relative_intensity": null, "raman_active": true, "kinetic_energy": "K 69%, O 30%"}, {"frequency_cm-1": 111, "symmetry": "Bg", "relative_intensity": null, "raman_active": true, "kinetic_energy": "K 58%, O 39%"}, {"frequency_cm-1": 120, "symmetry": "Au (∥ b)", "relative_intensity": 0, "raman_active": false, "kinetic_energy": "O 51%, K 44%"}, {"frequency_cm-1": 121, "symmetry": "Bu (⊥ b)", "relative_intensity": 2, "raman_active": false, "kinetic_energy": "O 63%, K 29%"}, {"frequency_cm-1": 122, "symmetry": "Ag", "relative_intensity": null, "raman_active": true, "kinetic_energy": "O 65%, K 30%", "motion": "turns C₂O₄ groups"}, {"frequency_cm-1": 124, "symmetry": "Bg", "relative_intensity": null, "raman_active": true, "kinetic_energy": "O 87%", "motion": "turns C₂O₄ groups"}, {"frequency_cm-1": 126, "symmetry": "Au (∥ b)", "relative_intensity": 0, "raman_active": false, "kinetic_energy": "K 51%, O 42%"}, {"frequency_cm-1": 134, "symmetry": "Bu (⊥ b)", "relative_intensity": 0, "raman_active": false, "kinetic_energy": "O 69%, K 27%"}, {"frequency_cm-1": 138, "symmetry": "Au (∥ b)", "relative_intensity": 0, "raman_active": false, "kinetic_energy": "O 70%, K 21%"}, {"frequency_cm-1": 140, "symmetry": "Bg", "relative_intensity": null, "raman_active": true, "kinetic_energy": "O 67%, K 27%", "motion": "turns C₂O₄ groups"}, {"frequency_cm-1": 142, "symmetry": "Ag", "relative_intensity": null, "raman_active": true, "kinetic_energy": "O 74%, K 24%", "motion": "turns C₂O₄ groups"}, {"frequency_cm-1": 156, "symmetry": "Ag", "relative_intensity": null, "raman_active": true, "kinetic_energy": "K 69%, O 29%"}, {"frequency_cm-1": 156, "symmetry": "Bg", "relative_intensity": null, "raman_active": true, "kinetic_energy": "O 61%, K 36%", "motion": "turns C₂O₄ groups"}, {"frequency_cm-1": 163, "symmetry": "Bu (⊥ b)", "relative_intensity": 4, "raman_active": false, "kinetic_energy": "K 48%, O 42%"}, {"frequency_cm-1": 164, "symmetry": "Ag", "relative_intensity": null, "raman_active": true, "kinetic_energy": "O 53%, K 42%", "motion": "turns C₂O₄ groups"}, {"frequency_cm-1": 166, "symmetry": "Au (∥ b)", "relative_intensity": 2, "raman_active": false, "kinetic_energy": "K 48%, O 38%"}, {"frequency_cm-1": 171, "symmetry": "Bu (⊥ b)", "relative_intensity": 2, "raman_active": false, "kinetic_energy": "K 58%, O 31%"}, {"frequency_cm-1": 172, "symmetry": "Au (∥ b)", "relative_intensity": 3, "raman_active": false, "kinetic_energy": "K 46%, O 37%, C 16%"}, {"frequency_cm-1": 177, "symmetry": "Bg", "relative_intensity": null, "raman_active": true, "kinetic_energy": "K 75%, O 23%"}, {"frequency_cm-1": 204, "symmetry": "Bg", "relative_intensity": null, "raman_active": true, "kinetic_energy": "O 85%", "motion": "shifts H₂O groups"}, {"frequency_cm-1": 213, "symmetry": "Bu (⊥ b)", "relative_intensity": 3, "raman_active": false, "kinetic_energy": "O 82%", "motion": "shifts H₂O groups"}, {"frequency_cm-1": 224, "symmetry": "Au (∥ b)", "relative_intensity": 0, "raman_active": false, "kinetic_energy": "O 84%", "motion": "shifts H₂O groups"}, {"frequency_cm-1": 226, "symmetry": "Ag", "relative_intensity": null, "raman_active": true, "kinetic_energy": "O 87%", "motion": "shifts H₂O groups"}, {"frequency_cm-1": 355, "symmetry": "Bu (⊥ b)", "relative_intensity": 0, "raman_active": false, "kinetic_energy": "O 94%", "motion": "bends C₂O₄ groups"}, {"frequency_cm-1": 362, "symmetry": "Au (∥ b)", "relative_intensity": 0, "raman_active": false, "kinetic_energy": "O 95%", "motion": "bends C₂O₄ groups"}, {"frequency_cm-1": 471, "symmetry": "Bg", "relative_intensity": null, "raman_active": true, "kinetic_energy": "O 89%", "motion": "bends C₂O₄ groups"}, {"frequency_cm-1": 471, "symmetry": "Ag", "relative_intensity": null, "raman_active": true, "kinetic_energy": "O 89%", "motion": "bends C₂O₄ groups"}, {"frequency_cm-1": 511, "symmetry": "Bu (⊥ b)", "relative_intensity": 2, "raman_active": false, "kinetic_energy": "C 73%, O 27%", "motion": "bends C₂O₄ groups"}, {"frequency_cm-1": 518, "symmetry": "Au (∥ b)", "relative_intensity": 1, "raman_active": false, "kinetic_energy": "C 71%, O 29%", "motion": "bends C₂O₄ groups"}, {"frequency_cm-1": 574, "symmetry": "Bg", "relative_intensity": null, "raman_active": true, "kinetic_energy": "O 83%, C 17%", "motion": "bends C₂O₄ groups"}, {"frequency_cm-1": 575, "symmetry": "Ag", "relative_intensity": null, "raman_active": true, "kinetic_energy": "O 83%, C 17%", "motion": "bends C₂O₄ groups"}, {"frequency_cm-1": 695, "symmetry": "Bu (⊥ b)", "relative_intensity": 11, "raman_active": false, "kinetic_energy": "H 80%", "motion": "turns H₂O groups"}, {"frequency_cm-1": 718, "symmetry": "Bg", "relative_intensity": null, "raman_active": true, "kinetic_energy": "H 93%", "motion": "turns H₂O groups"}, {"frequency_cm-1": 755, "symmetry": "Au (∥ b)", "relative_intensity": 2, "raman_active": false, "kinetic_energy": "O 56%, C 23%, H 21%", "motion": "bends C₂O₄ groups"}, {"frequency_cm-1": 767, "symmetry": "Bu (⊥ b)", "relative_intensity": 2, "raman_active": false, "kinetic_energy": "O 47%, H 34%, C 18%", "motion": "bends C₂O₄ groups"}, {"frequency_cm-1": 817, "symmetry": "Ag", "relative_intensity": null, "raman_active": true, "kinetic_energy": "H 89%", "motion": "turns H₂O groups"}, {"frequency_cm-1": 820, "symmetry": "Bg", "relative_intensity": null, "raman_active": true, "kinetic_energy": "H 88%", "motion": "turns H₂O groups"}, {"frequency_cm-1": 830, "symmetry": "Bu (⊥ b)", "relative_intensity": 9, "raman_active": false, "kinetic_energy": "H 77%, O 18%", "motion": "turns H₂O groups"}, {"frequency_cm-1": 841, "symmetry": "Au (∥ b)", "relative_intensity": 0, "raman_active": false, "kinetic_energy": "H 78%, O 18%", "motion": "turns H₂O groups"}, {"frequency_cm-1": 873, "symmetry": "Ag", "relative_intensity": null, "raman_active": true, "kinetic_energy": "C 79%, O 21%", "motion": "bends C₂O₄ groups"}, {"frequency_cm-1": 875, "symmetry": "Bg", "relative_intensity": null, "raman_active": true, "kinetic_energy": "C 83%, O 16%", "motion": "bends C₂O₄ groups"}, {"frequency_cm-1": 886, "symmetry": "Ag", "relative_intensity": null, "raman_active": true, "kinetic_energy": "O 57%, C 33%", "motion": "stretches C–C"}, {"frequency_cm-1": 887, "symmetry": "Bg", "relative_intensity": null, "raman_active": true, "kinetic_energy": "O 63%, C 29%", "motion": "stretches C–C"}, {"frequency_cm-1": 1329, "symmetry": "Bu (⊥ b)", "relative_intensity": 16, "raman_active": false, "kinetic_energy": "O 55%, C 45%", "motion": "stretches C–O symmetrically"}, {"frequency_cm-1": 1342, "symmetry": "Au (∥ b)", "relative_intensity": 4, "raman_active": false, "kinetic_energy": "O 55%, C 45%", "motion": "stretches C–O symmetrically"}, {"frequency_cm-1": 1433, "symmetry": "Ag", "relative_intensity": null, "raman_active": true, "kinetic_energy": "C 61%, O 39%", "motion": "stretches C–O symmetrically"}, {"frequency_cm-1": 1433, "symmetry": "Bg", "relative_intensity": null, "raman_active": true, "kinetic_energy": "C 61%, O 39%", "motion": "stretches C–O symmetrically"}, {"frequency_cm-1": 1608, "symmetry": "Au (∥ b)", "relative_intensity": 26, "raman_active": false, "kinetic_energy": "C 68%, O 30%", "motion": "stretches C–O antisymmetrically"}, {"frequency_cm-1": 1611, "symmetry": "Bu (⊥ b)", "relative_intensity": 48, "raman_active": false, "kinetic_energy": "C 69%, O 31%", "motion": "stretches C–O antisymmetrically"}, {"frequency_cm-1": 1614, "symmetry": "Ag", "relative_intensity": null, "raman_active": true, "kinetic_energy": "C 71%, O 24%", "motion": "stretches C–O antisymmetrically"}, {"frequency_cm-1": 1619, "symmetry": "Bg", "relative_intensity": null, "raman_active": true, "kinetic_energy": "C 75%, O 25%", "motion": "stretches C–O antisymmetrically"}, {"frequency_cm-1": 1684, "symmetry": "Au (∥ b)", "relative_intensity": 0, "raman_active": false, "kinetic_energy": "H 93%", "motion": "bends H₂O groups"}, {"frequency_cm-1": 1688, "symmetry": "Ag", "relative_intensity": null, "raman_active": true, "kinetic_energy": "H 90%", "motion": "bends H₂O groups"}, {"frequency_cm-1": 3333, "symmetry": "Ag", "relative_intensity": null, "raman_active": true, "kinetic_energy": "H 96%", "motion": "stretches O–H symmetrically"}, {"frequency_cm-1": 3335, "symmetry": "Au (∥ b)", "relative_intensity": 22, "raman_active": false, "kinetic_energy": "H 96%", "motion": "stretches O–H symmetrically"}, {"frequency_cm-1": 3346, "symmetry": "Bu (⊥ b)", "relative_intensity": 100, "raman_active": false, "kinetic_energy": "H 92%", "motion": "stretches O–H antisymmetrically"}, {"frequency_cm-1": 3375, "symmetry": "Bg", "relative_intensity": null, "raman_active": true, "kinetic_energy": "H 92%", "motion": "stretches O–H antisymmetrically"}]}, "ground_state": {"method": "r²SCAN", "program": "dft", "energy_above_hull_meV_per_atom": 46, "magnetic_order": "none"}, "notes_on_the_results": {"notes": ["The Born charges, as means over directions and each element's atoms, are 1.17 for K, 0.63 for H, 1.40 for C and −1.28 for O. A line's dipole needn't follow from the mean Born charges, since their principal values run from 0.24 to 1.32 for H, from 0.37 to 2.60 for C and from −2.26 to −0.73 for O."]}, "run_times": {"this_property": ["r²SCAN DFPT Γ-point phonons, permittivity and Born charges with their ground state (22 atoms, 36 k-points, further k-points of its own for the field's response): 28 s on 16 vCPUs (AMD EPYC)."]}}